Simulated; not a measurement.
{"material": "R-3m PdCoO₂(01-12) on C2/m CuAl(11-2)", "family": "joints between two conductors", "design": {"substrate": "CuAl", "film": "PdCoO2", "fit": 1}, "method": "One abrupt interface between two stoichiometric slabs in vacuum, at 0 K, with the film strained to the substrate. Indices are on the axes of each space group's standard setting. Each crystal was relaxed beforehand in r²SCAN+rVV10 in VASP. The learned potential PET-MAD ranked its faces and endings, and with D3 chose the arrangement, and but for magnetic metals and some other magnets set the film's thinning and inner displacements and each slab's far face, which DFT holds as they are. r²SCAN+rVV10 in our DFT code (PAW, 480 eV, dipole correction) relaxed up to 6 Å on each side of the interface, and the same atoms of each slab alone, for up to three pairs of endings. The values are those of the pair with the highest work of separation less the cost of its two cuts, which is the potential's less what the bare slabs gain in DFT.", "check_against_measurements": {"summary": "The works were compared with published values for 30 pairs. The 6 pairs of solid elements, whose values rest on estimated surface energies, were 0.27 J/m² off (root mean square), but the 24 of a metal on a carbide, nitride or boride, mostly measured as liquid drops and then raised by 28% (the median by which the solid metals' calculated surface energies exceed their liquids' measured surface tensions), were 1.3 J/m² too high on average, and their differences hardly beat predicting none (1.15 against 1.26 J/m²). The work functions of 41 faces, nearly all of elements, were 0.31 eV off, and 0.11 eV too low on average. Works between other compounds, and the distance, are unchecked. About a fifth of the library was added after this comparison: most of its magnets, ordered alloys and semimetals, every crystal of over 24 atoms, and those with Pr, Nd or a noble gas.", "properties": {"work of separation": {"bar": "missed, with an error in a change of 1.18 J/m², against a bar of 0.45 and 1.44 for predicting no change", "least_change_taken_as_resolved": "1.45 J/m²"}, "contact potential": {"bar": "missed, with an error in a change of 0.41 eV, against a bar of 0.30 and 0.82 for predicting no change", "least_change_taken_as_resolved": "0.45 eV"}}}, "warnings": ["Nothing tests how far the two crystals would react in time, or whether this interface could be grown. Other faces, endings or oxygen contents can give very different values."], "substrate": {"formula": "CuAl", "space_group": "C2/m", "lattice_lengths_A": [11.932, 4.062, 6.834], "face": "(11-2)", "cells_in_the_ending": 1, "outer_planes_before_relaxing": "CuAl, CuAl₂ at 0.6 Å, CuAl at 0.9 Å, CuAl at 1.4 Å", "on_the_relaxed_bare_face": "each element's outermost atom lies at a depth of 0.0 Å for Cu and 0.3 Å for Al", "bare_work_function_eV": 4.41}, "film": {"formula": "PdCoO2", "space_group": "R-3m", "lattice_lengths_A": [2.817, 2.817, 17.74], "face": "(01-12)", "cells_in_the_ending": 1, "outer_planes_before_relaxing": "O, PdCo at 0.5 Å, O at 1.1 Å, O at 2.4 Å", "on_the_relaxed_bare_face": "each element's outermost atom lies at a depth of 0.0 Å for O, 0.5 Å for Co and 0.5 Å for Pd", "note": "The lattice lengths are the unstrained crystal's, and the bare levels the strained film's.", "bare_work_function_eV": 5.02}, "fit": "3 cells of PdCoO₂(01-12) on 1 of CuAl(11-2), with [01-1-1] along [1-10], in 53.8 Å² and 110 atoms; the film is strained by +2.8% and +1.0% in the plane and −1.4% along its normal", "values": {"work_of_separation_J_per_m2": 2.48, "shortest_distance_across_A": 1.82, "contact_potential_eV": 0.61}, "standard_errors": {"work_of_separation_J_per_m2": 0.02, "contact_potential_eV": 0.01}, "definitions": {"work_of_separation_J_per_m2": "The energy to part the interface into two relaxed slabs, with the film still strained.", "shortest_distance_across_A": "The shortest distance between an atom of the substrate and one of the film.", "contact_potential_eV": "The film's work function less the substrate's, on the bare faces that join.", "standard_errors": "Rough allowances for tied endings, a field in a slab, charge in r²SCAN's bands or a semimetal's gap on the k-mesh. They aren't statistical, and leave out the method's own error."}, "search": ["the learned potential PET-MAD, with D3's dispersion, relaxed 48 placings of 3 pairs of endings, and has a work of separation of 2.69 J/m² for this one", "CuAl ends, before relaxing and in one cell of its face, in CuAl, CuAl₂ at 0.6 Å, CuAl at 0.9 Å, CuAl at 1.4 Å", "PdCoO₂ ends, before relaxing and in one cell of its face, in O, PdCo at 0.5 Å, O at 1.1 Å, O at 2.4 Å"], "other_endings": ["in the same DFT with CuAl ending in Cu, CuAl at 0.6 Å, CuAl₂ at 1.1 Å, CuAl at 1.5 Å, which ranks 0.04 J/m² behind: contact potential +0.62 eV and work of separation 2.44 J/m², with a bare work function of 4.40 eV for CuAl and O–Al nearest across (its joined cell's furthest atom, of Cu, moved 0.91 Å)", "in the same DFT with CuAl ending in Cu, Cu at 0.6 Å, CuAl at 1.1 Å, CuAl₂ at 1.7 Å, which ranks 0.10 J/m² behind: contact potential +0.77 eV and work of separation 2.52 J/m², with a bare work function of 4.25 eV for CuAl and O–Al nearest across (its joined cell's furthest atom, of Al, moved 1.04 Å)", "another pair of endings ties with the first, in this ranking or in the potential's alone, so its values could have come first"], "bonding": "shortest distance across 1.82 Å (O–Al, the film's atom first); contacts within 1.17 times their covalent radii and 0.7 Å of both atoms' shortest: O–Al 5.6 per nm² at 1.82–1.85 Å, Co–Al 3.7 per nm² at 2.41 Å, Co–Cu 5.6 per nm² at 2.45–2.95 Å, Pd–Al 5.6 per nm² at 2.48–2.92 Å, Pd–Cu 9.3 per nm² at 2.63–3.05 Å", "structure": {"cell_A": [[6.302, 0.0, 0.0], [0.01, 8.536, 0.0], [0.0, 0.0, 36.0]], "symbols": "Cu Cu Al Al Cu Al Cu Al Al Cu Cu Cu Al Al Cu Al Cu Al Al Cu Cu Cu Al Al Cu Al Cu Al Al Cu Cu Cu Al Al Cu Al Cu Al Al Cu Cu Cu Al Al Cu Al Cu Al Al Cu O Co Pd O O Co Pd O O Co Pd O O Co Pd O O Co Pd O O Co Pd O O Co Pd O O Co Pd O O Co Pd O O Co Pd O O Co Pd O O Co Pd O O Co Pd O O Co Pd O O Co Pd O", "substrate_atoms": 50, "positions_from_the_learned_potential_A": [[6.16, 2.55, 6.54], [1.83, 1.19, 6.93], [1.25, 7.32, 7.23], [1.92, 3.66, 7.08], [3.18, 5.83, 7.37], [3.72, 8.31, 7.29], [3.99, 2.22, 7.64], [5.21, 4.44, 7.64], [6.1, 0.8, 8.19], [5.33, 6.84, 8.22], [1.03, 5.38, 8.71], [3.11, 4.06, 9.29], [2.36, 1.54, 9.38], [3.08, 6.56, 9.7], [4.45, 0.14, 9.85], [4.91, 2.66, 9.95], [5.3, 5.14, 10.16], [0.38, 7.27, 10.26], [1.14, 3.75, 10.66], [0.33, 1.23, 10.73], [2.39, 8.36, 11.27], [4.42, 6.97, 11.79], [3.64, 4.46, 11.82], [4.41, 0.92, 12.21], [5.76, 3.05, 12.33], [6.2, 5.56, 12.5], [0.32, 8.07, 12.66], [1.67, 1.66, 12.78], [2.46, 6.67, 13.15], [1.65, 4.13, 13.25], [3.7, 2.75, 13.74], [5.76, 1.37, 14.23], [4.93, 7.39, 14.3], [5.73, 3.84, 14.74], [0.76, 6.06, 14.74], [1.14, 8.46, 15.08], [1.57, 2.39, 15.28], [3.1, 4.54, 15.28], [3.78, 1.05, 15.56], [2.97, 7.0, 15.66], [5.1, 5.79, 16.26], [0.97, 4.48, 16.55], [0.05, 1.27, 17.32], [0.81, 6.81, 17.45], [2.18, 0.31, 17.22], [2.36, 2.91, 17.69], [3.05, 5.35, 17.67], [4.16, 7.53, 17.79], [5.16, 3.84, 17.65], [4.15, 1.47, 17.96], [1.14, 7.02, 29.46], [2.21, 5.59, 28.97], [5.52, 7.02, 28.95], [3.48, 7.02, 28.6], [1.9, 5.6, 27.17], [3.08, 7.02, 26.72], [6.22, 5.6, 26.68], [4.25, 5.59, 26.23], [2.64, 7.02, 24.88], [3.81, 5.6, 24.39], [0.66, 7.02, 24.39], [4.99, 7.01, 23.9], [3.36, 5.61, 22.55], [4.56, 7.02, 22.06], [1.38, 5.61, 22.06], [5.71, 5.59, 21.53], [4.12, 7.05, 20.2], [5.18, 5.58, 19.69], [2.14, 7.03, 19.68], [0.13, 6.97, 19.13], [1.13, 1.33, 29.46], [2.22, 8.44, 28.97], [5.52, 1.33, 28.95], [3.47, 1.33, 28.6], [1.9, 8.44, 27.17], [3.07, 1.33, 26.72], [6.23, 8.44, 26.68], [4.25, 8.44, 26.23], [2.63, 1.33, 24.88], [3.81, 8.44, 24.39], [0.65, 1.33, 24.39], [4.98, 1.33, 23.92], [3.39, 8.44, 22.56], [4.57, 1.32, 22.1], [1.41, 8.43, 22.08], [5.76, 8.43, 21.6], [4.12, 1.29, 20.26], [5.31, 8.45, 19.71], [2.12, 1.33, 19.74], [0.15, 1.35, 19.19], [1.14, 4.17, 29.46], [2.21, 2.75, 28.97], [5.52, 4.17, 28.95], [3.48, 4.17, 28.6], [1.9, 2.75, 27.17], [3.08, 4.17, 26.72], [6.22, 2.75, 26.68], [4.25, 2.75, 26.23], [2.63, 4.17, 24.88], [3.8, 2.75, 24.39], [0.65, 4.17, 24.39], [4.98, 4.18, 23.9], [3.38, 2.74, 22.56], [4.54, 4.18, 22.07], [1.39, 2.75, 22.09], [5.73, 2.76, 21.63], [4.04, 4.15, 20.25], [5.23, 2.71, 19.79], [2.02, 4.18, 19.74], [6.27, 4.14, 19.13]], "relaxed_positions_A": [[6.16, 2.55, 6.54], [1.83, 1.19, 6.93], [1.25, 7.32, 7.23], [1.92, 3.66, 7.08], [3.18, 5.83, 7.37], [3.72, 8.31, 7.29], [3.99, 2.22, 7.64], [5.21, 4.44, 7.64], [6.1, 0.8, 8.19], [5.33, 6.84, 8.22], [1.03, 5.38, 8.71], [3.11, 4.06, 9.29], [2.36, 1.54, 9.38], [3.08, 6.56, 9.7], [4.45, 0.14, 9.85], [4.91, 2.66, 9.95], [5.3, 5.14, 10.16], [0.38, 7.27, 10.26], [1.14, 3.75, 10.66], [0.33, 1.23, 10.73], [2.39, 8.36, 11.27], [4.42, 6.97, 11.79], [3.64, 4.46, 11.82], [4.41, 0.92, 12.21], [5.76, 3.05, 12.33], [6.2, 5.56, 12.5], [0.32, 8.07, 12.66], [1.67, 1.66, 12.78], [2.47, 6.69, 13.18], [1.67, 4.14, 13.26], [3.7, 2.76, 13.74], [5.73, 1.36, 14.28], [4.92, 7.42, 14.36], [5.74, 3.82, 14.75], [0.74, 6.09, 14.74], [1.13, 8.49, 15.17], [1.57, 2.41, 15.26], [3.12, 4.52, 15.34], [3.75, 1.09, 15.64], [2.94, 6.99, 15.72], [5.1, 5.76, 16.3], [0.98, 4.5, 16.54], [0.03, 1.2, 17.53], [0.78, 6.77, 17.54], [2.18, 0.27, 17.35], [2.3, 2.91, 17.73], [3.05, 5.34, 17.76], [4.22, 7.52, 17.81], [5.25, 3.84, 17.76], [4.1, 1.48, 18.06], [1.2, 6.98, 29.55], [2.27, 5.56, 29.07], [5.58, 6.99, 29.04], [3.54, 6.98, 28.69], [1.96, 5.56, 27.26], [3.14, 6.98, 26.81], [6.28, 5.56, 26.77], [4.31, 5.56, 26.32], [2.69, 6.99, 24.97], [3.86, 5.56, 24.49], [0.71, 6.98, 24.48], [5.04, 6.98, 24.0], [3.4, 5.57, 22.65], [4.59, 6.99, 22.17], [1.41, 5.58, 22.17], [5.75, 5.56, 21.65], [4.12, 7.02, 20.32], [5.17, 5.55, 19.8], [2.15, 7.0, 19.81], [0.14, 6.93, 19.24], [1.19, 1.29, 29.55], [2.27, 8.41, 29.07], [5.57, 1.3, 29.04], [3.53, 1.29, 28.69], [1.96, 8.41, 27.26], [3.13, 1.29, 26.81], [6.28, 8.41, 26.77], [4.31, 8.41, 26.32], [2.69, 1.3, 24.97], [3.87, 8.41, 24.49], [0.71, 1.29, 24.48], [5.04, 1.29, 24.02], [3.42, 8.4, 22.66], [4.6, 1.28, 22.2], [1.44, 8.4, 22.19], [5.79, 8.39, 21.71], [4.13, 1.25, 20.37], [5.29, 8.41, 19.78], [2.14, 1.29, 19.88], [0.16, 1.3, 19.36], [1.19, 4.14, 29.55], [2.27, 2.72, 29.07], [5.58, 4.14, 29.04], [3.53, 4.14, 28.69], [1.95, 2.72, 27.26], [3.13, 4.14, 26.81], [6.28, 2.72, 26.77], [4.3, 2.72, 26.32], [2.69, 4.14, 24.97], [3.86, 2.72, 24.49], [0.71, 4.14, 24.48], [5.04, 4.14, 24.01], [3.41, 2.71, 22.66], [4.57, 4.14, 22.18], [1.42, 2.72, 22.19], [5.76, 2.73, 21.73], [4.04, 4.12, 20.37], [5.23, 2.68, 19.88], [2.03, 4.15, 19.86], [6.29, 4.12, 19.27]], "largest_force_eV_per_A": 0.022}, "run_times": ["structure search with the learned potential PET-MAD and D3 (110 atoms): 362 s on 16 vCPUs (AMD EPYC).", "r²SCAN+rVV10 relaxation of a slab in our DFT code, 7 runs (50 to 110 atoms): 44 to 1,236 s each on 16 vCPUs (AMD EPYC, Intel Xeon).", "r²SCAN+rVV10 single point of a slab in our DFT code, 7 runs (50 to 110 atoms): 54 to 363 s each on 16 vCPUs (AMD EPYC, Intel Xeon)."]}